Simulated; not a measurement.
{"formula": "BaCa2MnCl8", "space_group": "P2/m", "property": "relaxed structure and formation energy", "method": {"name": "r²SCAN+U+rVV10 (U = 1.7 eV on Mn)", "program": "dft", "known_error": "On oxides and halides with a U in our tests, it missed measured formation enthalpies by 0.03 eV per atom and volumes by 2% on average. Its competing phases and elements may have used any of our builds. Put on one zero, their energies agreed within 0.13 meV per atom in nine of ten, but about one magnetic run in fifty ended in another state."}, "notes": ["A learned potential took the relaxation's first steps, and DFT finished it. No distortion of lower symmetry was looked for, except any that an order of spins or orbitals brings, so the crystal may be unstable against one.", "The hull is built from a list of measured and predicted phases of these elements, in the same method. Most of those were relaxed by a learned potential and then loosely by DFT, which in a few left the potential's cell as it was.", "The energies of the metals with a U, and of O₂, F₂ and Cl₂, each have a shift that is fitted to measured formation enthalpies.", "A label such as Cl1 counts that element's sites, in the structure's order.", "The formation energy is relative to bcc Ba, fcc Ca, Mn's fitted energy and Cl₂'s fitted energy.", "Our list of phases has no other structure of this formula, so none was compared.", "In our tests on five chlorides and bromides, the gap in r²SCAN with a U was up to 1.5 eV too narrow.", "r²SCAN+U+rVV10 can choose the wrong magnetic order, or give one to a crystal that really has none."], "caution": "Some of these results are doubtful; see the notes after them.", "values": {"formation_energy_eV_per_atom": -2.446, "energy_above_hull_meV_per_atom": 68, "band_gap_eV": 4.67, "gap_is_direct": false, "least_direct_gap_eV": 4.77, "density_g_per_cm3": 2.74, "volume_Å3_per_atom": 28.06, "magnetic_order": "ferromagnetic", "kind_of_order_is_decided_in_this_method": false, "net_moment_μB_per_formula_unit": 5.0, "dimensions_of_bonding": 3, "is_polar": false, "nearest_neighbours_Å": {"Mn–Cl": 2.53, "Ca–Cl": 2.72, "Ba–Cl": 3.0}, "neighbours": {"Ba": "6 Cl (2 at 3.00 and 4 at 3.02 Å) [BaCl₆ octahedron, angles 73 to 107°]", "Ca": "6 Cl (2 at 2.72, 2 at 2.76 and 2 at 2.77 Å) [CaCl₆ octahedron, angles 72 to 100°]", "Mn": "6 Cl (4 at 2.53 and 2 at 2.65 Å) [MnCl₆ octahedron]", "Cl1": "2 Ca at 2.77 Å and 1 Ba at 3.00 Å", "Cl2": "1 Mn at 2.65 Å and 2 Ca at 2.76 Å", "Cl3": "1 Mn at 2.53 Å, 1 Ca at 2.72 Å and 1 Ba at 3.02 Å"}, "shortest_distances_of_other_pairs_Å": {"Ca–Ca": 3.97}, "lowest_mixture_of_other_formulas": [{"formula": "CaCl2", "space_group": "Pbca", "share_of_atoms": 0.5, "formation_energy_eV_per_atom": -2.734, "structure_is_by_analogy": true}, {"formula": "BaCl2", "space_group": "Pnma", "share_of_atoms": 0.25, "formation_energy_eV_per_atom": -2.955, "structure_is_from": "the Materials Project"}, {"formula": "MnCl2", "space_group": "R-3m", "share_of_atoms": 0.25, "formation_energy_eV_per_atom": -1.635, "structure_is_from": "the Materials Project"}], "energy_above_that_mixture_meV_per_atom": 68}, "structure": {"cell": {"a": 6.24, "b": 8.432, "c": 6.401, "beta": 90.92}, "sites": [["Ba", "1a", 0, 0, 0], ["Ca", "2l", 0.5, 0.2647, 0.5], ["Mn", "1b", 0, 0.5, 0], ["Cl", "2m", 0.2686, 0, 0.6163], ["Cl", "2n", 0.2496, 0.5, 0.6692], ["Cl", "4o", 0.2424, 0.2886, 0.1539]], "relaxed_in": "r²SCAN+U+rVV10 (U = 1.7 eV on Mn)", "before_relaxation": {"source": "a calculated one from the Alexandria database", "space_group": "P2/m", "cell": {"a": 6.395, "b": 8.529, "c": 6.546, "beta": 91.28}, "sites": [["Ba", "1a", 0, 0, 0], ["Ca", "2l", 0.5, 0.2664, 0.5], ["Mn", "1b", 0, 0.5, 0], ["Cl", "2m", 0.2885, 0, 0.638], ["Cl", "2n", 0.2676, 0.5, 0.6843], ["Cl", "4o", 0.2231, 0.2906, 0.1696]]}}, "notes_on_the_results": {"notes": ["Another state ties with parallel spins, which are shown by convention.", "The lowest orders that were compared lie within 1 meV per magnetic atom of each other, so in this method the crystal would order only below about 10 K, if at all, unless other pairs of spins couple more strongly.", "Through its 6 Cl, Ba shares edges with 2 Mn, and corners with 8 Ca. Through its 6 Cl, Ca shares edges with 2 Ca, and corners with 4 Ba and 4 Mn. Through its 6 Cl, Mn shares edges with 2 Ba, and corners with 8 Ca.", "The CaCl₂ in the mixture lies 10 meV per atom below a measured form, which is in space group Pnnm (COD 1011280).", "The magnetic order is undecided, since the lowest states are too close to rank with confidence.", "The gap depends on the order: in r²SCAN+U+rVV10 and on the same k-points, another state, with opposed spins and no net moment, has a gap that is 0.15 eV wider.", "Occupations of the d shells' natural orbitals, out of 1 for each spin, with U = 1.7 eV on Mn: Mn, majority 1.00 × 3, 0.99 × 2 and minority 0.09, 0.08, 0.02 × 3.", "The band gap runs from the top of the valence bands at the zone-boundary point k = (0, 0.5, 0) in the majority spin to the bottom of the conduction bands at Γ in the other. The least direct gap within one spin lies at Γ. Here k is in the reciprocal axes of the conventional cell."]}, "run_times": {"relaxation_and_ground_state": ["The learned potential PET-OMat, first guess at the structure, which DFT may not use (12 atoms): 9 s on 4 vCPUs (Intel Xeon).", "r²SCAN+U+rVV10 single point, 4 runs (12 atoms, spin-polarised): from 8 s to 16 s (both of those: 24 k-points, light settings) on 4 vCPUs (Intel Xeon), summing to 48 s.", "r²SCAN+U+rVV10 single point, 9 runs (spin-polarised): from 6 s (24 atoms, 12 k-points, light settings) to 17 s (24 atoms, 54 k-points) on 16 vCPUs, summing to 88 s.", "r²SCAN+U+rVV10 relaxation (12 atoms, 36 k-points, spin-polarised, 6 steps): 19 s on 16 vCPUs (Intel Xeon).", "r²SCAN+U+rVV10 single point with band energies, 2 runs (12 atoms, 108 k-points, spin-polarised): 18 s (bands at 20 k-points) and 32 s (bands at 90 k-points) on 16 vCPUs.", "Together these used 46 vCPU-minutes."]}}